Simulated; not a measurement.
{"film": "amorphous Sn–Zn oxide (Sn:Zn = 1:1)", "defect": "one added H", "series": "Added H atoms in amorphous Sn–Zn oxide (Sn:Zn = 1:1), from site to site", "method": "Plane-wave PAW DFT in our DFT code, at the one k-point (¼, ¼, ¼) and at the film's own fixed lattice. r²SCAN found the structures, with the middle of a smooth cutoff at 330 eV in the searches and then at 540 eV. HSE06, DD-PBE0 and HISS are single points at those structures, at 510 eV. DD-PBE0 has 1/ε∞ = 0.263 of exact exchange, by the film's calculated ε∞, and HISS is a double range-separated hybrid. An even number of electrons was relaxed without spin, and then tested for a lower magnetic state in r²SCAN, but in the hybrids only at saddles with a narrow gap. \"HSE06, relaxed\" is no single point, but has each structure converged again in HSE06. At each charge DFT relaxed starting structures about the site, and for a full shell that stayed there a learned potential proposed more. The lowest form at the site was taken, which needn't be the lowest in the cell. Where hops were searched, it then settled, step by step, into any lower minimum that it reaches with its electrons kept, either over less than 0.2 eV or, if that minimum is no hop away, by a way no higher than its lowest hop. Values are for the settled form unless they say otherwise. H was searched throughout one sphere, of radius 3.5 Å about an O, so its forms lie at different places. At +1 it's a hydroxyl. At −1 it was searched as H⁻ on metal, and separately as a hydroxyl beside two electrons that metals trap within 4.2 Å of the H, and a level takes the lower of those in each method unless it says otherwise. That second search mostly began by drawing two metals together as the O between them made way, or by making room for a lone pair on any Sn, Sb or Ge. It had no learned potential, hops or settling, so how fast its form arises is unknown, and charge 0 wasn't started from it. A formation energy has the Fermi level at the conduction edge, counts O from ½O₂ and H from ½H₂ at rest, and has Kumagai and Oba's correction for a charge's images. A level (q/q′) is the Fermi level at which those charges tie. Levels are counted from the same method's conduction edge in the perfect cell, with its atoms at rest, so a negative one is in the gap and a positive one in the band. That edge is at Γ, from a 2×2×2 mesh. Electrons that spread over more than a quarter of the atoms are the band's, and give no value. Atoms' shares and charges, lengths and harmonic wavenumbers are r²SCAN's. A free energy adds the ideal gas and three modes for each atom that comes or goes, and no other change in the film's vibrations or edges. To see whether the glass itself had relaxed, each full shell's form was undone, with any missing O put back in the best of up to 25 holes. A form one hop away wasn't, and may include such a gain. It's the end of one of the lowest few hops, and others may end lower. A metal counts as bonded to O and to H within 2.6 and 2.35 Å for Sn and 2.5 and 2.25 Å for Zn. A bond to O is broken or made if it passes that by 0.15 Å on both sides. Coordinates are in Å from the O, the vacant site, the H or the middle of two H.", "film's_making": "The film is modelled by 6 cubic and periodic cells of 155 atoms, with no surface and no hydrogen of their own. They're fully oxidised (Sn at +4, Zn at +2), so no cation dopes them, and they have no carriers. A learned potential cooled each from a melt, at 30 K/ps from 1,900 to 700 K, at no pressure. Its cations began mixed at random, and cells so small can't show whether they would separate. r²SCAN relaxed the cells to zero pressure, though a cube keeps a shear stress, mostly of 1 to 2 GPa, and aged them: it put a vacancy (neutral, and +2) or a proton at each O, or a hydride beside each metal atom, relaxed, undid that and relaxed again, and kept forms that were over 0.04 eV lower with no O–O or metal–metal bond. A wider search can still find lower ones. A sputtered or ALD film isn't made so, and its structure may differ.", "known_errors": "A random sample of defects was repeated, across some tens of amorphous oxides of In or Sn with various other cations. At the same structures, 34 r²SCAN levels differed in VASP by 0.03 eV, and 70 formation energies by 0.05 (root mean squares; 2 and 4% of the gap). From each method's conduction edge, 136 levels lay on average 0.53 eV higher in r²SCAN than in the RPA with G₀W₀'s edge, and 0.38 higher in HSE06 (20 and 14% of G₀W₀'s gap). DD-PBE0's and HISS's differed from the RPA's by 2 and 4% of it (root mean squares), though their gaps are 19 and 23% wider. None of those was a one-electron level, or that of a hydroxyl's own search. At 16 sites in ten oxides with other cations than In, Ga and Zn, about 50% more starts were added to r²SCAN's search for a hydroxyl at −1. Fourteen kept their energy within 0.05 eV. One came out 0.09 eV higher, and one 0.74 lower, which lowers its level by about a third of r²SCAN's gap. The following tests are of the same methods in amorphous In–Ga–Zn oxides. At 34 sites r²SCAN's search was repeated with twice the effort and another seed. Of their 60 forms, 49 kept their energy within 0.05 eV. Seven came out lower, by up to 0.4 eV (about 30% of r²SCAN's gap), and four higher, by up to 0.75. Forms in five compositions were relaxed again in cells eight times as large, in r²SCAN at the lower cutoff and with no new search. Some bare vacancies then gave their electrons to the band, and fell by 0.4 to 1.5 eV (30% of r²SCAN's gap or more), so the small cell can hold forms that a film wouldn't. They were all three neutral ones whose filled level lay within 0.3 eV of the conduction edge, three of 13 from there to 0.7, and seven of nine at +1 within 0.6, but none of 13 deeper forms. With electrons kept at the defect, 39 levels moved by 0.05 eV (root mean square; 4% of that gap), and 81 formation energies by 0.06, but 20 others, in which more than five atoms move over 0.5 Å, by 0.18 (15%). Those tests were made before the hydroxyl was searched at −1. With about twice the starts its energy stayed within 0.05 eV at 17 of 24 sites, fell at six, by up to 0.3 eV (about 25% of r²SCAN's gap), and rose at one, by 0.4. A site then also starts from the whole cell's other minima, which lowered about one in eight, by a median of 0.3 eV and up to 1.2. Others may be missed by as much. In cells eight times as large, 20 forms with two electrons trapped beside one H were relaxed again too. Five of the nine whose filled level lay over r²SCAN's conduction edge or within 0.3 eV of it gave them to the band, but none of 11 deeper ones. With their electrons kept, their levels moved by 0.05 eV (root mean square; 3% of r²SCAN's gap). With the hydroxyl, 13 r²SCAN levels differed in VASP by 0.02 eV (2% of the gap), and 11 lay on average 0.57 eV over the RPA's, HSE06's 0.36 over, DD-PBE0's 0.04 under and HISS's 0.06 over (19, 12, 1 and 2% of G₀W₀'s gap). The correction for images puts its whole charge at the H, which by a model of two point charges lowers its level by about 0.02 eV.", "lab_check": "Nothing that this method gives for defects in this film has been checked against measurements. Against six measured amorphous oxides with Sn or Mg, HSE06's gaps were on average 31% too narrow, and HISS's and DD-PBE0's 12 and 15% off (root mean squares). What follows is of the same method in oxides of In, Ga and Zn alone. We found no measured thermodynamic level or formation energy of this defect in an amorphous film, so those and their trends with composition are unchecked. r²SCAN and HSE06 make H a shallow donor in crystalline ZnO, In₂O₃ and β-Ga₂O₃, as H or muonium is observed to be, while DD-PBE0 and HISS put its (+1/−1) level 0.3 eV under β-Ga₂O₃'s conduction edge. In dense amorphous InGaZnO₄ each method makes the lowest H⁺ stabler than the lowest H⁻ up to the conduction edge, in all eight cells, and in HSE06 no neutral atom was stable at any of 58 sites, as measured carriers and muons imply. A hydroxyl beside two trapped electrons, which was searched after that check, is stabler than the cell's lowest H⁺ at the edge in one of them in DD-PBE0 and HISS, and in none in r²SCAN or HSE06. With no bar set, H⁻'s filled level there (at the 50 or so sites where it stood out from the valence band) was on average 27% shallower in HSE06 than a measured state that grows with H but may be OH's, and 3 to 6% deeper in HISS and DD-PBE0. Five of hydrogen's harmonic wavenumbers in crystalline ZnO and In₂O₃ were 5.3% from measured ones in r²SCAN (root mean square, with the stretches' anharmonicity taken out), which just misses our bar of 5%. HSE06's gap of amorphous InGaZnO₄ is 21% under measured ones, and DD-PBE0's and HISS's are 8 to 9% over.", "cell": {"atoms": "Sn31 Zn31 O93", "side_Å": 12.39, "film's_density_g/cm³": 6.2}, "site": "cell 6, site 138, an O that was chosen at random, apart from its cell's others", "cell's_gap_eV": {"r²SCAN": 1.15, "HSE06": 2.26, "DD-PBE0": 3.09, "HISS": 3.25, "HSE06, relaxed": 2.33}, "calculated_static_permittivity_in_the_correction": 13.5, "charges": [{"charge": "+1", "starting_structures": "56, of which 8 went to another place or bonding", "hydrogen_is": "a hydroxyl", "hydrogen": [{"nearest_O_Å": 0.969, "next_O_Å": 2.31, "between_those_O_Å": 3.2, "nearest_O's_metals": "Zn at 2.03 Å (5 O), Sn at 2.12 Å (6 O)", "Bader_charge_e": 0.57}], "from_the_chosen_site_Å": 2.81, "film's_change": {"furthest_move": "Zn by 0.73 Å", "move_over_0.5_Å": "1 Zn", "bonds_broken": "1 Zn–O", "bonds_made": "1 Zn–O"}, "atoms_within_3.5_Å_xyz": "H 0.00 0.00 0.00; O -0.06 0.65 0.72; O -0.44 -2.08 -0.91; Zn -1.35 2.10 0.12; Zn 1.15 -1.43 -1.77; O 1.16 0.48 -2.22; Sn -0.44 -0.40 2.52; Zn -1.86 -1.02 -1.64; O 1.22 -1.58 1.85; Zn 2.51 -0.43 1.10; O -2.67 0.56 -0.76; O -2.42 -0.48 1.96; O 2.97 -0.88 -0.76; O 2.95 1.41 0.62", "H's_wavenumbers_cm⁻¹": [3691, 918, 571], "formation_energy_eV": {"r²SCAN": -0.95, "HSE06": -0.76, "DD-PBE0": -0.41, "HISS": -0.38, "HSE06, relaxed": -0.71}, "of_which_the_images'_correction_in_r²SCAN_eV": 0.11, "to_add_for_a_free_energy_eV": {"for its H, against 0.05 bar of H₂": {"100 °C": 0.44, "250 °C": 0.56}}}, {"charge": "0", "searched_without": "any start from the hydroxyl beside trapped electrons, which with one electron may be a form too, and the lowest", "starting_structures": "2, of which 1 gave electrons to the conduction band", "hydrogen_is": "H on metal", "hydrogen": [{"nearest_O_Å": 2.323, "its_metals": "Zn at 1.69 Å (4 O)", "Bader_charge_e": -0.14}], "from_the_chosen_site_Å": 3.0, "film's_change": {"furthest_move": "Zn by 0.17 Å"}, "formation_energy_eV": {"r²SCAN": 1.88, "HSE06": 2.23, "DD-PBE0": 2.25, "HISS": 2.34, "HSE06, relaxed": 2.2}}, {"charge": "−1", "searched_as": "H⁻ on metal", "starting_structures": "45, of which 11 gave electrons to the conduction band and 2 went to another place or bonding", "hydrogen_is": "H on metal", "hydrogen": [{"nearest_O_Å": 2.457, "its_metals": "Zn at 1.67 Å (3 O), Zn at 1.80 Å (4 O)", "Bader_charge_e": -0.45}], "from_the_chosen_site_Å": 2.61, "film's_change": {"furthest_move": "Zn by 0.57 Å", "move_over_0.5_Å": "1 Zn", "bonds_broken": "1 Zn–O"}, "atoms_within_3.5_Å_xyz": "H 0.00 0.00 0.00; Zn 0.62 1.39 0.68; Zn -0.10 -0.69 -1.65; O -1.52 -1.12 1.57; O 0.94 0.90 -2.29; O -0.93 -2.33 -0.80; Zn -0.02 -2.39 1.20; O 2.48 1.03 0.15; Sn -2.59 -1.03 -0.22; O -2.07 -0.05 -1.91; O -0.26 2.95 -0.25; O -0.15 1.67 2.48; Zn -1.85 0.76 2.25; O -2.94 0.95 0.58; O 2.65 -1.24 -1.33; O 1.89 -2.24 1.52; Zn 0.02 2.51 -2.24; Zn -2.23 2.50 -0.37", "H's_wavenumbers_cm⁻¹": [1502, 963, 564], "highest_filled_Kohn–Sham_level_with_over_8%_on_H,_where_near_or_over_the_valence_edge_eV": {"r²SCAN": -0.59, "HSE06": -1.52, "DD-PBE0": -2.33, "HISS": -2.3, "HSE06, relaxed": -1.63}, "formation_energy_eV": {"r²SCAN": 1.42, "HSE06": 1.32, "DD-PBE0": 0.96, "HISS": 0.92, "HSE06, relaxed": 1.26}, "of_which_the_images'_correction_in_r²SCAN_eV": 0.11, "to_add_for_a_free_energy_eV": {"for its H, against 0.05 bar of H₂": {"100 °C": 0.3, "250 °C": 0.42}}}, {"charge": "−1", "searched_as": "a hydroxyl beside two trapped electrons", "starting_structures": "117, of which 68 gave electrons to the conduction band, 5 went to another place or bonding and 7 trapped their charge elsewhere in the film", "hydrogen_is": "a hydroxyl", "hydrogen": [{"nearest_O_Å": 0.965, "next_O_Å": 2.02, "between_those_O_Å": 2.72, "nearest_O's_metals": "Sn at 2.06 Å (6 O), Zn at 2.19 Å (5 O)", "Bader_charge_e": 0.58}], "trapped_electrons": {"of_the_highest_filled_level": "Sn with 4 O has 30% (and gains 0.95 e)"}, "from_the_chosen_site_Å": 2.99, "film's_change": {"furthest_move": "O by 2.53 Å", "move_over_0.5_Å": "7 O, 3 Zn and 2 Sn", "bonds_broken": "5 Sn–O and 4 Zn–O", "bonds_made": "5 Sn–O and 5 Zn–O"}, "atoms_within_3.5_Å_xyz": "H 0.00 0.00 0.00; O -0.75 0.17 -0.58; O 0.99 -1.73 0.30; O 0.02 0.13 2.39; O 1.31 -0.24 -2.18; Zn -0.10 -1.91 1.89; Sn 1.01 1.91 1.61; Sn -2.16 1.63 -0.25; Zn -0.18 0.96 -2.55; O -0.92 2.37 1.13; Sn 0.67 -2.09 -1.71; O 2.84 0.46 0.92; O -1.32 -2.08 -1.93; O 1.66 2.73 -0.12; Sn -2.85 -1.48 -0.54; O -1.06 2.65 -1.72; O -2.96 0.60 1.43; Sn 2.96 -1.69 0.62; O -3.12 0.35 -1.52", "H's_wavenumbers_cm⁻¹": [3710, 790, 611], "trapped_electrons'_Kohn–Sham_level_eV": {"r²SCAN": 0.09, "HSE06": -0.39, "DD-PBE0": -1.12, "HISS": -0.84, "HSE06, relaxed": -0.62}, "formation_energy_eV": {"r²SCAN": 1.06, "HSE06": 0.87, "DD-PBE0": 0.53, "HISS": 0.67, "HSE06, relaxed": 0.81}, "of_which_the_images'_correction_in_r²SCAN_eV": 0.11, "relaxed_at_+1,_in_r²SCAN_at_the_lower_cutoff": {"over_the_form_given_at_+1_eV": 0.87, "film's_furthest_atom_from_its_first_place_Å": 2.33}}], "level_(+1/−1)_from_the_conduction_edge_eV": {"r²SCAN": 1.01, "HSE06": 0.81, "DD-PBE0": 0.47, "HISS": 0.53, "HSE06, relaxed": 0.76}, "that_level_with_each_form_at_−1_eV": {"searched as H⁻ on metal": {"r²SCAN": 1.18, "HSE06": 1.04, "DD-PBE0": 0.68, "HISS": 0.65, "HSE06, relaxed": 0.99}, "searched as a hydroxyl beside two trapped electrons": {"r²SCAN": 1.01, "HSE06": 0.81, "DD-PBE0": 0.47, "HISS": 0.53, "HSE06, relaxed": 0.76}}, "stable_charge_at_the_conduction_edge,_before_any_hop": {"r²SCAN": "+1", "HSE06": "+1", "DD-PBE0": "+1", "HISS": "+1", "HSE06, relaxed": "+1"}, "those_methods_agree_on_it": true, "notes": ["In the second form at −1, in r²SCAN, the highest filled level lies over the conduction edge or within 0.3 eV of it, so in a larger cell the band may take its electrons.", "In the second form at −1, the film doesn't go back once the defect is undone, but in r²SCAN stays 0.54 eV over where it began."], "note_on_the_runs": "A run of rough relaxations has up to four, with the time of all and the steps of the longest.", "run_times": ["rough r²SCAN relaxations of a search, in our DFT code, 64 runs (155 to 156 atoms): 86 to 2,449 s each on 4 vCPUs (AMD EPYC, Intel Xeon).", "relaxations with a learned potential, and not DFT, 2 runs (156 atoms): 6 to 7 s each on one shared H100.", "r²SCAN relaxation and single point, in our DFT code, 6 runs (155 to 156 atoms): 181 to 439 s each on 8 vCPUs (AMD EPYC, Intel Xeon).", "single points in HSE06, DD-PBE0, HISS, with the search for lower states, in our DFT code, 5 runs (155 to 156 atoms): 49 to 70 s each on one H100.", "HSE06 relaxation and single point, in our DFT code, 5 runs (155 to 156 atoms): 22 to 43 s each on one H100.", "r²SCAN force constants by finite differences, in our DFT code, 3 runs (156 atoms): 243 to 469 s each on 8 vCPUs (AMD EPYC, Intel Xeon).", "the molecule H₂ in each method, in our DFT code (2 atoms): 148 s on 8 vCPUs (AMD EPYC).", "single points in r²SCAN, HSE06, DD-PBE0, HISS, with the search for lower states, in our DFT code (155 atoms): 110 s on one H100.", "single points in HSE06, with the search for lower states, in our DFT code (155 atoms): 39 s on one H100."]}